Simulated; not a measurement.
{"formula": "BaMg2(PO4)2", "space_group": "R-3", "property": "elastic stiffness", "method": {"name": "r²SCAN, from the stresses under strains of about 1% with the atoms relaxed, at 0 K", "program": "dft", "known_error": "In our tests of r²SCAN on semiconductors and insulators without moments, the bulk modulus was typically 6% from the measured one (167 crystals), and the shear modulus 4%, mostly too high (57)."}, "notes": ["The constants are the independent ones, in Voigt's notation, with x along a and y in the plane of a and b.", "The first three moduli are a polycrystal's, as Hill's means of Reuss's and Voigt's bounds, and they give the sound speeds and the Debye temperature. The hydrostatic bulk modulus is a single crystal's, in the limit of zero pressure. The minimum conductivity is Cahill's estimate of what vibrations alone would carry in the same solid fully disordered, at high temperature, and isn't the crystal's.", "An elastically stable crystal can still have unstable vibrations.", "The remaining notes are on the crystal's structure and ground state.", "The gap in r²SCAN is typically 20 to 30% too narrow, by our tests."], "caution": "Some of these results are doubtful; see the notes after them.", "structure": {"cell": {"a": 4.85, "c": 23.14}, "sites": [["Ba", "3a", 0, 0, 0], ["Mg", "6c", 0, 0, 0.1704], ["P", "6c", 0, 0, 0.4267], ["O", "6c", 0, 0, 0.3613], ["O", "18f", 0.0117, 0.3087, 0.551]], "relaxed_in": "r²SCAN", "starting_structure": "a calculated one from the Open Quantum Materials Database"}, "values": {"bulk_modulus_GPa": 77.0, "shear_modulus_GPa": 55.7, "young_modulus_GPa": 135, "poisson_ratio": 0.21, "elastically_stable": true, "elastic_constants_GPa": {"C11": 218, "C12": 65.0, "C13": 38.6, "C33": 74.9, "C44": 49.6, "C14": -6.8, "C15": -4.4}, "density_g_per_cm3": 3.97, "hydrostatic_bulk_modulus_GPa": 65.5, "bulk_modulus_bounds_GPa": [65.5, 88.4], "shear_modulus_bounds_GPa": [51.7, 59.8], "universal_anisotropy_index": 1.1, "bulk_over_shear_modulus": 1.38, "young_moduli_along_x_y_z_GPa": [186, 186, 64.4], "linear_compressibilities_along_x_y_z_per_TPa": [1.99, 1.99, 11.3], "longitudinal_sound_speed_km_per_s": 6.17, "transverse_sound_speed_km_per_s": 3.75, "mean_sound_speed_km_per_s": 4.14, "debye_temperature_K": 537, "minimum_lattice_thermal_conductivity_W_per_m_K": 1.4}, "ground_state": {"method": "r²SCAN", "program": "dft", "energy_above_hull_meV_per_atom": 0, "magnetic_order": "none"}, "notes_on_the_results": {"notes": ["The crystal is so anisotropic that its polycrystal's bulk modulus, and what follows from that, is only a rough guide."]}, "run_times": {"this_property": ["r²SCAN relaxation in a fixed cell for the elastic constants, 5 runs (13 atoms, 108 k-points): from 7 s (3 steps) to 14 s (5 steps) on 16 vCPUs (AMD EPYC), summing to 55 s."]}}